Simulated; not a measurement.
{"formula": "MgTi5Ir6", "space_group": "Immm", "property": "orbital make-up of the electronic states", "method": {"name": "r²SCAN, with Löwdin's projections of the states", "program": "our DFT code", "known_error": "In our tests on 61 crystals, our DFT code and VASP agreed within 0.05 eV on a centre and 1 point on a share nine times in ten, but another choice of orbitals often changes a share by 10 to 60% of itself, and typically moves a centre by 0.1 eV, or by 0.3 for an early metal's d and 0.7 for a metal's p."}, "notes": ["Our DFT code projects the states on free atoms' orbitals, made orthogonal by Löwdin's method, and our own script averages over energy, so counts and shares are approximate.", "A shell's centre is the mean energy of the middle 80% of its filled states, over all its element's atoms, and its marks are the means around their 10% and 90% points. Its count includes its share of the bonds, so a formally empty shell has one too.", "Energies are from the Fermi level, and states are counted down to −12 eV, or −17 for Ti 3d. A shell may have gaps between its marks, so its centre is a mean and needn't be a level. Weight in a distant band can pull a mark far out, and the centre too.", "Densities of states are of both spins, and are converged to about 5%, except beside narrow peaks and in dips. Those at the Fermi level are averaged over about 0.1 eV, so beside a steep edge they take in its tail.", "The rest of the states lies in shells that aren't named, such as most elements' outer s, or in no orbital, as between the atoms. Most metals' empty p shells aren't projected on, so their neighbours' counts and shares take in part of that weight.", "These states are calculated without spin–orbit coupling, which would split Ir 5d."], "values": {"filled_shells": {"Ti 3d": {"electrons_per_atom": 2.8, "centre_eV": -3.16, "lower_mark_eV": -5.5, "upper_mark_eV": -0.6}, "Ir 5d": {"electrons_per_atom": 8.0, "centre_eV": -3.67, "lower_mark_eV": -5.4, "upper_mark_eV": -1.8}}, "states_at_the_fermi_level_per_eV_per_atom": 0.75, "mean_states_per_eV_per_atom_in_ranges_from_the_fermi_level": {"−1.5 to 0 eV": 0.42, "−0.3 to 0 eV": 0.5, "0 to 0.3 eV": 0.93, "0 to 1.5 eV": 1.28}, "shares_at_the_fermi_level_percent": {"Ti 3d": 64, "Ir 5d": 22, "the rest": 13}, "states_at_the_fermi_level_per_eV_per_atom_of_its_element": {"Ti 3d": 1.16, "Ir 5d": 0.33}}, "structure": {"cell": {"a": 4.189, "b": 6.823, "c": 12.502}, "sites": [["Mg", "2a", 0, 0, 0], ["Ti", "2d", 0.5, 0, 0.5], ["Ti", "4i", 0, 0, 0.3273], ["Ti", "4j", 0.5, 0, 0.1585], ["Ir", "4h", 0, 0.2339, 0.5], ["Ir", "8l", 0, 0.26, 0.1691]], "relaxed_in": "r²SCAN", "starting_structure": "a calculated one from the Alexandria database"}, "ground_state": {"method": "r²SCAN", "program": "our DFT code", "energy_above_hull_meV_per_atom": 31, "magnetic_order": "none"}, "notes_on_the_results": {"notes": ["Within 1.5 eV of the Fermi level the density of states, per eV and atom and averaged over about 0.1 eV, is highest (1.73) at +1.00 eV. Within 1.5 eV of the Fermi level it is lowest (0.33) at −0.60 eV."]}, "run_times": {"this_property": ["Our DFT code, r²SCAN single point with density of states (12 atoms, 9×9×9 k-mesh, 17×17×17 k-mesh for the density of states): 81 s on 16 vCPUs (Intel Xeon)."]}}